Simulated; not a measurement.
{"formula": "Na3(CO3)2", "space_group": "Pnnm", "property": "plasma frequency and Fermi velocity", "method": {"name": "r²SCAN", "program": "The DFT code and BoltzTraP2 26.3.1", "known_error": "In our tests on 28 metals, its plasma frequencies missed the measured ones by 13% in the median and were mostly too high, most of all in the magnets Fe and FeSn, at 1.7 and 2.6 times the measured."}, "notes": ["BoltzTraP2 interpolated the bands from 360 irreducible k-points. The sums over the Fermi surface are at 300 K, without spin–orbit coupling. The plasma frequency is Drude's, unscreened. All electrons are taken to have one mean free path λ, which isn't calculated. Correlations that make electrons heavier are left out.", "These are the figures of the magnetic order that is given, and can change much with that order.", "The remaining notes are on the crystal's structure and ground state.", "r²SCAN can give a metal moments that are too large, or that the real one lacks, and can choose the wrong order."], "caution": "Some of these results are doubtful; see the notes after them.", "structure": {"cell": {"a": 4.833, "b": 6.193, "c": 8.992}, "sites": [["Na", "2a", 0, 0, 0], ["Na", "4f", 0, 0.5, 0.1847], ["C", "4g", 0.47, 0.2549, 0], ["O", "4g", 0.2731, 0.6968, 0], ["O", "8h", 0.16, 0.7277, 0.3774]], "relaxed_in": "r²SCAN", "starting_structure": "a calculated one from the Alexandria database"}, "values": {"plasma_frequency_eV": 1.03, "rms_fermi_velocity_1e5_m_per_s": 1.01, "resistivity_times_mean_free_path_1e-16_ohm_m2": 49.3, "lowest_plasma_frequency_eV": 0.18, "highest_plasma_frequency_eV": 1.48, "resistivity_times_mean_free_path_along_best_axis_1e-16_ohm_m2": 24.8, "resistivity_times_mean_free_path_along_worst_axis_1e-16_ohm_m2": null, "spin_polarisation_of_current_percent": -100}, "ground_state": {"method": "r²SCAN", "program": "dft", "energy_above_hull_meV_per_atom": 37, "magnetic_order": "ferromagnetic", "kind_of_order_is_decided_in_this_method": false}, "notes_on_the_results": {"notes": ["The plasma frequency is 1.48 eV along a, 0.99 along c and 0.18 along b, with a root mean square of 1.03.", "The resistivity times λ is 24.8 × 10⁻¹⁶ Ω m² along a, 50.3 along c and 1600 along b, with a harmonic mean of 49.3. A product of over 999 isn't given as a value, since it is only rough, and the k-mesh's noise can make it far too low.", "The mean plasma frequency is 0.00 eV for the majority spin and 1.03 eV for the minority spin, which add in squares. In these sums the two spins have 0.00 and 0.49 states per eV and atom. With one relaxation time, the current's spin polarisation is 100%, in favour of the minority spin.", "A plasma frequency under 0.2 eV may be mostly the k-mesh's noise.", "The remaining notes are on the crystal's structure and ground state.", "The magnetic order is undecided, since a rougher run with opposed spins, which are slight within the atomic spheres, ended near or below parallel spins and wasn't followed up.", "The ground state's Fermi level lies about 0.2 eV below a gap of about 5.3 eV, with 2 holes between them for every 22 atoms. The crystal's carriers and moments are those of holes in its anions' p bands. A functional without exact exchange spreads such holes too far, and so can a hybrid on the same symmetric structure. A real crystal would probably trap them, on single anions or in bonds between two, and not be a magnetic metal."]}, "run_times": {"this_property": ["r²SCAN single point with band energies, 5 runs (22 atoms, 336 k-points, spin-polarised): from 37 s (bands at 360 k-points) to 86 s (bands at 320 k-points) on 16 vCPUs (Intel Xeon), summing to 4.6 min.", "BoltzTraP2, band interpolation and Boltzmann transport, 3 runs (22 atoms, 4 bands): from 3 s (150 irreducible k-points) to 4 s (360 irreducible k-points) on 4 vCPUs (AMD EPYC), summing to 11 s.", "Together these used 74 vCPU-minutes."]}}